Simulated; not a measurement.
{"formula": "CoNi8Rh4", "space_group": "C2/m", "property": "magnetic moments under pressure", "method": {"name": "r²SCAN, from cells of slightly less and more volume with the shape and atoms relaxed, at 0 K", "program": "dft", "known_error": "In our tests of r²SCAN on three strongly magnetic metals, the net moment's fall with pressure was within 12% of the measured one in two of them, but three times too small in YFe₂, and in 29 crystals whose d ln m/d ln V was 1 or more, another meta-GGA found no magnetic order in half, and typically differed by a factor of two in the rest."}, "notes": ["The remaining notes are on the crystal's structure and ground state.", "r²SCAN puts the magnetic metals Cr, Fe and Co too low in energy beside many of their compounds, so one that has been made can seem unstable, most of all where that element is among its competing phases.", "r²SCAN can give a metal moments that are too large, or that the real one lacks, and can choose the wrong order."], "caution": "The crystal's structure or ground state is in some doubt; see the notes after the results.", "values": {"log_moment_slope_with_log_volume": 0.94, "hydrostatic_bulk_modulus_GPa": 223}, "structure": {"cell": {"a": 8.135, "b": 3.606, "c": 10.47, "beta": 95.18}, "sites": [["Co", "2a", 0, 0, 0], ["Ni", "4i", 0.082, 0, 0.7727], ["Ni", "4i", 0.229, 0, 0.3055], ["Ni", "4i", 0.3032, 0, 0.076], ["Ni", "4i", 0.4643, 0, 0.6203], ["Rh", "4i", 0.153, 0, 0.5409], ["Rh", "4i", 0.3903, 0, 0.8486]], "relaxed_in": "r²SCAN", "starting_structure": "a calculated one from the Alexandria database"}, "ground_state": {"method": "r²SCAN", "program": "dft", "energy_above_hull_meV_per_atom": 7, "magnetic_order": "ferromagnetic"}, "notes_on_the_results": {"notes": ["With 2% less and more volume (steps of 0.02 in ln V), and the shape and atoms relaxed, in the same magnetic order, the pressure changes by +4.68 and −4.25 GPa, which is a bulk modulus of 223 GPa. Each 1% of volume changes a by 0.32%, b by 0.37% and c by 0.31%, and the angles too.", "The integral of the spin density's size, which is 1.10 μB per atom, changes by −1.96% when squeezed and by +1.81% when stretched, so d ln m/d ln V is 0.94. The net moment changes by −0.207 and +0.188 μB per formula unit.", "The remaining notes are on the crystal's structure and ground state.", "The ground state leaves out spin–orbit coupling, which is strong on Rh, and can change or remove the moments, and with them the order and any gap."]}, "run_times": {"this_property": ["r²SCAN relaxation in a fixed cell, 9 runs (13 atoms, 588 k-points, spin-polarised): from 41 s (2 steps) to 5.9 min (4 steps) on 16 vCPUs, summing to 20 min."]}}